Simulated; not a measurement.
{"formula": "MgB2", "space_group": "P6/mmm", "property": "the optical frequencies, with the atoms that move in each", "method": {"name": "lattice dynamics at Γ, starting from the crystal as relaxed in BLYP", "program": "our DFT code", "run_in": "BLYP", "as_run": ["Our DFT code calculated the vibrations at Γ by perturbation theory in BLYP, for the relaxed crystal."], "in_general": "The harmonic frequencies at the zone centre of the primitive cell are calculated in the ground state's own method and magnetic order, for a metal or an insulator. They leave out the longitudinal shift, anharmonicity and the rest of the zone, so they can't show that a crystal is stable. Against 15 or more crystals' measurements, r²SCAN's and HSE06's highest frequency was typically 2 or 3% off, more if soft. Our DFT code gives the force constants, or VASP the forces on displaced atoms, from which our own scripts take them. The scripts impose the crystal's symmetry and the acoustic sum rule, and find the modes."}, "notes": ["Our DFT code calculated the vibrations at Γ by perturbation theory in BLYP, for the relaxed crystal."], "structure": {"cell": {"a": 3.083, "c": 3.559}, "sites": [["Mg", "1a", 0, 0, 0], ["B", "2d", "1/3", "2/3", 0.5]], "relaxed_in": "BLYP", "starting_structure": "a measured one from the Crystallography Open Database"}, "values": {"lowest_optical_vibration_at_Γ_in_cm⁻¹": 307, "highest_vibration_at_Γ_without_the_longitudinal_shift_in_cm⁻¹": 681}, "notes_on_the_results": {"notes": ["Optical vibrations at Γ in cm⁻¹, each with the element that has the largest share of its kinetic energy: 307 (×2, 53% B), 367 (53% B), 445 (×2, 100% B), 681 (100% B).", "Each element's frequency in cm⁻¹, if one of its atoms moved in every primitive cell, all in step, with the other atoms held, as a root mean square over sites and directions: Mg 225 and B 414. That leaves out the forces between an atom and its own copies, the nearest 3.1 Å away, so an atom that moved alone could be far faster. The root mean square of all the frequencies at Γ, with the three acoustic ones as zero, is 362 cm⁻¹."]}, "run_times": {"this_calculation": ["Our DFT code, BLYP DFPT Γ-point phonons with their ground state (3 atoms, 7,938 k-points): 28 s on 16 vCPUs (Intel Xeon)."]}}